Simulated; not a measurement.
{"formula": "RbAcGeO4", "space_group": "P2_1/m", "property": "electric field gradients and quadrupole couplings", "method": {"name": "r²SCAN", "program": "dft", "known_error": "In our tests on 74 crystals, 83 quadrupole couplings of various elements lay typically 10% from the measured ones, and within 25% four times in five, though small ones can be far off."}, "notes": ["The gradients are for atoms at rest. Vzz is the tensor's principal value of largest size. A coupling is the size of eQVzz/h, for the isotope's tabulated quadrupole moment Q (Stone, IAEA, INDC(NDS)-0833, 2021). A site's number counts its element's sites in the structure's order.", "We haven't compared a gradient at Ac with measurement, so the known error doesn't cover it.", "The values leave out spin–orbit coupling.", "The remaining notes are on the crystal's structure and ground state.", "The gap in r²SCAN is typically 20 to 30% too narrow, by our tests."], "caution": "Some of these results are doubtful; see the notes after them.", "structure": {"cell": {"a": 6.201, "b": 5.841, "c": 7.752, "beta": 104.26}, "sites": [["Rb", "2e", 0.1997, 0.25, 0.4252], ["Ac", "2e", 0.2681, 0.25, 0.941], ["Ge", "2e", 0.7388, 0.25, 0.8245], ["O", "2e", 0.9081, 0.25, 0.0465], ["O", "2e", 0.9213, 0.25, 0.6852], ["O", "4f", 0.4439, 0.515, 0.1919]], "relaxed_in": "r²SCAN", "starting_structure": "a calculated one from the Alexandria database"}, "values": {"sites": {"Rb": {"Vzz_1e21_V_per_m2": 3.42, "asymmetry": 0.04, "Vzz_axis": "at 86° to its shortest bond (to O)", "isotope": "87Rb", "quadrupole_coupling_size_MHz": 11.0, "highest_NQR_line_MHz": 5.52}, "Ac": {"Vzz_1e21_V_per_m2": 22.9, "asymmetry": 0.98}, "Ge": {"Vzz_1e21_V_per_m2": -4.93, "asymmetry": 0.06, "isotope": "73Ge", "quadrupole_coupling_size_MHz": 23.4, "highest_NQR_line_MHz": 3.9}, "O1": {"Vzz_1e21_V_per_m2": 7.26, "asymmetry": 0.31, "isotope": "17O", "quadrupole_coupling_size_MHz": 4.49, "highest_NQR_line_MHz": 1.32}, "O2": {"Vzz_1e21_V_per_m2": 9.17, "asymmetry": 0.11, "isotope": "17O", "quadrupole_coupling_size_MHz": 5.68, "highest_NQR_line_MHz": 1.7}, "O3": {"Vzz_1e21_V_per_m2": 7.56, "asymmetry": 0.04, "isotope": "17O", "quadrupole_coupling_size_MHz": 4.68, "highest_NQR_line_MHz": 1.4}}}, "ground_state": {"method": "r²SCAN", "program": "dft", "energy_above_hull_meV_per_atom": 49, "magnetic_order": "none"}, "notes_on_the_results": {"notes": ["Where the asymmetry is near 1, Vzz's sign and axis say little."]}, "run_times": {"this_property": ["r²SCAN single point with electric field gradients (14 atoms, 150 k-points): 58 s on 4 vCPUs (Intel Xeon)."]}}